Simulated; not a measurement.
{"formula": "CsAu3S2", "space_group": "P-3m1", "property": "band gap", "method": {"name": "HSE06, without phonons or spin–orbit coupling, but for the values that name the coupling", "program": "dft", "known_error": "In our tests on 150 semiconductors to which it gave 1 to 4 eV, HSE06 missed the measured gap by 0.3 eV on average, and was up to about 1 eV too narrow in ionic ones."}, "notes": ["The change that spin–orbit coupling makes to the gap is from HSE06 made self-consistent with it.", "In our tests on 16 gaps under 4 eV, HSE06 with the coupling was 0.2 eV narrower than measured on average, and it can be 1 eV narrower in an ionic crystal."], "caution": "The crystal's structure or ground state is in some doubt; see the notes after the results.", "values": {"band_gap_eV": 2.62, "gap_type": "indirect", "valence_top_at": "A", "conduction_bottom_at": "M", "least_direct_gap_eV": 2.7, "least_direct_gap_at": "A", "band_gap_with_spin_orbit_eV": 2.4, "gap_type_with_spin_orbit": "direct, or nearly so", "least_direct_gap_with_spin_orbit_eV": 2.4}, "structure": {"cell": {"a": 6.218, "c": 4.984}, "sites": [["Cs", "1a", 0, 0, 0], ["Au", "3f", 0.5, 0, 0.5], ["S", "2d", "1/3", "2/3", 0.2021]], "relaxed_in": "r²SCAN+rVV10", "starting_structure": "a measured one from the Crystallography Open Database"}, "ground_state": {"method": "r²SCAN+rVV10", "program": "dft", "energy_above_hull_meV_per_atom": 0, "band_gap_eV": 2.1, "band_gap_with_spin_orbit_eV": 1.89, "magnetic_order": "none"}, "notes_on_the_results": {"notes": ["The remaining notes are on the crystal's structure and ground state.", "Learned potentials relaxed some other structures of this formula and put them higher, and DFT didn't calculate them, so one may still be lower."]}, "run_times": {"this_property": ["HSE06 single point with band energies, 2 runs (6 atoms): 9 s (36 k-points, bands at 1 k-point) and 12 s (80 k-points, bands at 3 k-points) on 16 vCPUs (AMD EPYC).", "HSE06+SOC single point with band energies (6 atoms, 36 k-points, bands at 1 k-point): 71 s on 16 vCPUs (Intel Xeon).", "Together these used 25 vCPU-minutes."]}}